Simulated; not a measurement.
{"formula": "BaCaVF7", "space_group": "P2_1/c", "property": "magnetic ground state among collinear orders", "method": {"name": "r²SCAN+U (U = 1 eV on V)", "program": "dft", "known_error": "On oxides and halides with a U in our tests, it told rightly whether a magnet has a net moment or is an antiferromagnet in 158 of 184, missed measured ordered moments by 0.3 μB on average, and gave an order to 10 of 11 that really have none. Its competing phases and elements may have used any of our builds. Put on one zero, their energies agreed within 0.13 meV per atom in nine of ten, but about one magnetic run in fifty ended in another state."}, "notes": ["The moments are spins alone, and a site's is that within a sphere whose radius is about 0.4 of its atom's shortest bond.", "In our tests on five chlorides and bromides, the gap in r²SCAN with a U was up to 1.5 eV too narrow. We have tested no fluoride, whose gap may be several eV too narrow."], "caution": "Some of these results are doubtful; see the notes after them.", "structure": {"cell": {"a": 5.57, "b": 10.869, "c": 9.44, "beta": 92.04}, "sites": [["Ba", "4e", 0.2295, 0.1549, 0.476], ["Ca", "4e", 0.2174, 0.5731, 0.3642], ["V", "4e", 0.3036, 0.6532, 0.7051], ["F", "4e", 0.0246, 0.7371, 0.7726], ["F", "4e", 0.1047, 0.5206, 0.1458], ["F", "4e", 0.151, 0.5102, 0.6086], ["F", "4e", 0.2218, 0.7356, 0.5278], ["F", "4e", 0.4031, 0.5568, 0.8632], ["F", "4e", 0.4118, 0.1084, 0.8971], ["F", "4e", 0.4985, 0.7047, 0.2787]], "relaxed_in": "r²SCAN+U (U = 1 eV on V)", "starting_structure": "a calculated one from the Alexandria database"}, "values": {"magnetic_order": "ferromagnetic", "kind_of_order_is_decided_in_this_method": false, "net_moment_μB_per_formula_unit": 2.0, "magnetisation_T": 0.16, "site_moments_μB": {"V": 1.51}}, "ground_state": {"method": "r²SCAN+U", "program": "dft", "energy_above_hull_meV_per_atom": 30}, "notes_on_the_results": {"notes": ["The lowest orders that were compared lie within 1 meV per magnetic atom of each other, so in this method the crystal would order only below about 10 K, if at all, unless other pairs of spins couple more strongly.", "The magnetic order is undecided, since the lowest states are too close to rank with confidence. One of them has opposed spins and no net moment, and the values are for another.", "This is the lowest state found from 14 collinear starts. With the full k-points, and relaxed only where that promised a gain, the best other state, in which the share of V–V pairs that are opposed is all at 5.17 Å, none at 5.57 Å and none at 5.61 Å, lies within 0.1 meV per V of it.", "The electrons with a U may settle in several states, and this is the lowest that a search found in this cell."]}}